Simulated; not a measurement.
{"formula": "ZnF2", "space_group": "P4_2/mnm", "property": "the elastic constants, and the bulk, shear and Young's moduli", "method": {"name": "small strains, starting from the crystal as relaxed in LDA", "program": "our DFT code", "run_in": "LDA", "as_run": ["Our DFT code strained the relaxed crystal, in LDA."], "in_general": "The cell is strained slightly along each independent direction, its atoms are relaxed, and the elastic constants are read from the stresses, in the ground state's own method and magnetic order. The moduli are Hill's means for a dense polycrystal at 0 K. They say how a perfect crystal gives at first, and nothing of when it yields or breaks. Our DFT code, VASP or ABINIT gives the forces and stresses, and our own scripts fit the constants to them. Outside our DFT code they also relax the atoms, and they correct VASP's stress for its cutoff."}, "notes": ["Our DFT code strained the relaxed crystal, in LDA."], "caution": "Some of these results are doubtful; see the notes after them.", "structure": {"cell": {"a": 4.63, "c": 3.088}, "sites": [["Zn", "2a", 0, 0, 0], ["F", "4f", 0.3033, 0.3033, 0]], "relaxed_in": "LDA", "starting_structure": "a measured one from the Crystallography Open Database"}, "values": {"bulk_modulus_in_GPa": 128, "shear_modulus_in_GPa": 35, "Young's_modulus_in_GPa": 96}, "notes_on_the_results": {"notes": ["Elastic constants in GPa (atoms relaxed under strains of about 1%, x along a and y in the plane of a and b): C₁₁ = 138, C₁₂ = 120, C₁₃ = 109, C₃₃ = 223, C₄₄ = 37.6, C₆₆ = 92.0.", "A polycrystal, by Hill's mean: bulk modulus 128 GPa, shear modulus 34.7 GPa, Young's modulus 95.5 GPa, Poisson's ratio 0.38. The crystal is so anisotropic that the mean is only a rough guide, since Reuss's and Voigt's bounds put the shear modulus between 25.3 and 44.1 GPa."]}, "run_times": {"this_calculation": ["Our DFT code, LDA relaxation in a fixed cell for the elastic constants, 5 runs (6 atoms, 300 k-points): from 2 s (1 step) to 26 s (5 steps) on 4 vCPUs, summing to 66 s."]}}